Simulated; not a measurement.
{"material": "amorphous Ta₀.₉Zr₀.₁O₂.₄₅ on GaP", "family": "amorphous insulators on silicon, germanium and other cubic channels", "design": {"channel": "GaP", "host": "Ta", "guest": "Zr", "share": 0.1, "nitrogen": 0}, "what": "one periodic stack of amorphous Ta₀.₉Zr₀.₁O₂.₄₅ and GaP(001), with two interfaces", "formula": "Ga48Ta30Zr3O93P40", "method": "A stack is periodic, with two abrupt interfaces on GaP(001), and has no native oxide, interlayer, hydrogen or fixed charge. Both of the channel's faces end in Ga. The insulator has just enough extra anions to take the electrons of the faces' cut bonds. The insulator was melted and quenched between the faces by the learned potential PET-MAD, with every mass set to 25 u, under restraints that keep the channel whole, its back bonds free of anions, the anions apart and the film unpolarised. Then r²SCAN relaxed it for up to about eight steps at one k-point, with the channel's inner planes held, and lined up the two sides by the potentials at their atoms. The insulator's edges are medians over 6 cells of the glass alone, which PET-MAD quenched and r²SCAN relaxed. They are from PBE0 with 1/ε∞ of exact exchange, in one snapshot of PET-MAD's zero-point and 300 K vibrations. The channel's edges are HSE06's at r²SCAN's lattice, with the valence edge raised as spin–orbit coupling raises r²SCAN's. The code is our DFT code, but for the channel's lattice and spin–orbit shift and the glass's ε∞, which are VASP's.", "check_against_measurements": {"summary": "This method failed its check, against internal photoemission from one group on 12 channels and photoemission from seven groups on silicon. Between channels, a change in the insulator's conduction edge over the channel's valence edge was 0.68 eV off (root mean square), where 0.5 was allowed and predicting no change gives 0.70. A change of insulator was 0.69 eV off for electrons, against 0.64, and 0.87 for holes, against 0.92. Without silica, both were about twice as far off as predicting no change. Against internal photoemission, the conduction edges of insulators other than silica lay 0.5 eV too low on silicon, on average, and 0.5 eV too high on germanium. Barriers for holes were 0.7 eV too high on average, and Al₂O₃'s and HfO₂'s on silicon 0.9 to 2.3 eV too high. Nine of the alloy channels weren't compared, SiGe among them. The channel's gap, which the barrier for electrons subtracts, is unchecked, as are the density, the permittivity and the bonds.", "properties": {}}, "caveats": ["The potential feels no long-range field, and it sets where the ions near the interface end up, and so the interface's dipole. Melting eight pairs again in r²SCAN moved their mean barriers by up to 0.7 eV, and the standard errors leave that out.", "A stack has a gap if r²SCAN gives it over 0.3 eV at its one k-point. The others are averaged in, and the mean is unsound if they are the majority.", "By our own rule, a cell is partly crystallised if its cations' strongest Bragg peak is over half a perfect crystal's. Glassy ones have 0.15 to 0.4 of it, and some lie between.", "The hybrid's gaps of these glasses can miss those of real films by about 2 eV either way. Silica's is 9.9 eV against a measured 8.9 (Afanas'ev and Stesmans, 2000)."], "this_stack": {"electron_barrier_ev": 0.045, "hole_barrier_ev": 3.346, "r2scan_gap_at_one_k_point_ev": 1.337}, "mean_of_all_stacks": {"electron_barrier_ev": 0.647, "hole_barrier_ev": 2.74, "percent_with_a_gap": 100.0}, "partly_crystallised": false, "strongest_bragg_peak_of_the_cations": 0.253, "mean_atom_of_the_channel_faces": {"bonds_to_insulator_anions": 2.0, "bonds_to_insulator_cations": 0.0, "bonds_along_the_face": 0.0, "share_with_under_four_bonds": 0.0}, "largest_force_left_ev_angstrom": 0.075, "quench_ps": 14.1, "structure_from_learned_potential": {"lattice_angstrom": [[10.9, 0.0, 0.0], [0.0, 10.9, 0.0], [0.0, 0.0, 31.958]], "sites_fractional": [["Ga", 0.9718, 0.9719, 0.4247], ["Ga", 0.2612, 0.2784, 0.4317], ["Ga", 0.0133, 0.5139, 0.4263], ["Ga", 0.2478, 0.7323, 0.428], ["Ga", 0.5199, 0.0121, 0.4258], ["Ga", 0.724, 0.2189, 0.4299], ["Ga", 0.4661, 0.4874, 0.4294], ["Ga", 0.7576, 0.7785, 0.426], ["P", 0.1192, 0.3705, 0.3844], ["P", 0.3722, 0.1318, 0.3892], ["P", 0.1309, 0.8736, 0.387], ["P", 0.3782, 0.6272, 0.382], ["P", 0.6147, 0.3709, 0.3896], ["P", 0.8702, 0.1212, 0.3839], ["P", 0.6252, 0.8793, 0.3797], ["P", 0.866, 0.6221, 0.3874], ["Ga", 0.9957, 0.2454, 0.3421], ["Ga", 0.2506, 0.003, 0.3441], ["Ga", 0.9999, 0.747, 0.3439], ["Ga", 0.2475, 0.4981, 0.3418], ["Ga", 0.4972, 0.2503, 0.3432], ["Ga", 0.7516, 0.0014, 0.3396], ["Ga", 0.5023, 0.7515, 0.3402], ["Ga", 0.7437, 0.4949, 0.3445], ["P", 0.125, 0.125, 0.2984], ["P", 0.375, 0.375, 0.2984], ["P", 0.125, 0.625, 0.2984], ["P", 0.375, 0.875, 0.2984], ["P", 0.625, 0.125, 0.2984], ["P", 0.875, 0.375, 0.2984], ["P", 0.625, 0.625, 0.2984], ["P", 0.875, 0.875, 0.2984], ["Ga", 0.0, 0.0, 0.2558], ["Ga", 0.25, 0.25, 0.2558], ["Ga", 0.0, 0.5, 0.2558], ["Ga", 0.25, 0.75, 0.2558], ["Ga", 0.5, 0.0, 0.2558], ["Ga", 0.75, 0.25, 0.2558], ["Ga", 0.5, 0.5, 0.2558], ["Ga", 0.75, 0.75, 0.2558], ["P", 0.125, 0.375, 0.2132], ["P", 0.375, 0.125, 0.2132], ["P", 0.125, 0.875, 0.2132], ["P", 0.375, 0.625, 0.2132], ["P", 0.625, 0.375, 0.2132], ["P", 0.875, 0.125, 0.2132], ["P", 0.625, 0.875, 0.2132], ["P", 0.875, 0.625, 0.2132], ["Ga", 0.0, 0.25, 0.1705], ["Ga", 0.25, 0.0, 0.1705], ["Ga", 0.0, 0.75, 0.1705], ["Ga", 0.25, 0.5, 0.1705], ["Ga", 0.5, 0.25, 0.1705], ["Ga", 0.75, 0.0, 0.1705], ["Ga", 0.5, 0.75, 0.1705], ["Ga", 0.75, 0.5, 0.1705], ["P", 0.125, 0.125, 0.1279], ["P", 0.375, 0.375, 0.1279], ["P", 0.125, 0.625, 0.1279], ["P", 0.375, 0.875, 0.1279], ["P", 0.625, 0.125, 0.1279], ["P", 0.875, 0.375, 0.1279], ["P", 0.625, 0.625, 0.1279], ["P", 0.875, 0.875, 0.1279], ["Ga", 0.0025, 0.0001, 0.085], ["Ga", 0.2564, 0.2443, 0.0861], ["Ga", 0.9989, 0.5042, 0.0866], ["Ga", 0.2536, 0.7461, 0.0841], ["Ga", 0.5061, 0.9937, 0.088], ["Ga", 0.752, 0.2487, 0.086], ["Ga", 0.5091, 0.4922, 0.0843], ["Ga", 0.7529, 0.7463, 0.0851], ["P", 0.1309, 0.3783, 0.049], ["P", 0.3878, 0.1169, 0.0461], ["P", 0.1268, 0.8766, 0.0417], ["P", 0.3883, 0.6179, 0.042], ["P", 0.6369, 0.3687, 0.0399], ["P", 0.8765, 0.1261, 0.0438], ["P", 0.6326, 0.8775, 0.0444], ["P", 0.8733, 0.621, 0.0412], ["Ga", 0.9998, 0.2651, 0.0082], ["Ga", 0.2868, 0.9736, 0.006], ["Ga", 0.9968, 0.7515, 0.0015], ["Ga", 0.2404, 0.5071, 0.0058], ["Ga", 0.525, 0.2213, 0.0018], ["Ga", 0.7461, 0.0101, 0.0006], ["Ga", 0.5077, 0.7561, 0.0034], ["Ga", 0.7873, 0.4655, 0.9972], ["O", 0.1602, 0.0319, 0.5583], ["O", 0.5317, 0.8254, 0.544], ["O", 0.1259, 0.1766, 0.983], ["O", 0.8619, 0.895, 0.9783], ["O", 0.7988, 0.0287, 0.9115], ["Ta", 0.5029, 0.548, 0.6222], ["O", 0.687, 0.8583, 0.8366], ["Ta", 0.8562, 0.9391, 0.7426], ["O", 0.7229, 0.4429, 0.53], ["O", 0.3517, 0.2133, 0.8123], ["Ta", 0.1728, 0.0759, 0.7225], ["O", 0.1655, 0.1385, 0.6668], ["O", 0.637, 0.1192, 0.9721], ["O", 0.5465, 0.5551, 0.8601], ["Ta", 0.372, 0.8312, 0.6786], ["Ta", 0.8317, 0.729, 0.8326], ["Ta", 0.6169, 0.6095, 0.9158], ["O", 0.0663, 0.9877, 0.9188], ["O", 0.3202, 0.6992, 0.4829], ["Ta", 0.3276, 0.0439, 0.8174], ["O", 0.245, 0.6617, 0.8022], ["O", 0.7795, 0.0236, 0.6898], ["O", 0.6813, 0.2465, 0.7465], ["O", 0.7524, 0.6658, 0.8805], ["O", 0.8872, 0.8096, 0.697], ["O", 0.5254, 0.5673, 0.4781], ["Ta", 0.9096, 0.3445, 0.9004], ["O", 0.9254, 0.4918, 0.5726], ["Ta", 0.2321, 0.6462, 0.7444], ["O", 0.0133, 0.2191, 0.9105], ["Zr", 0.2035, 0.5372, 0.4999], ["O", 0.3985, 0.3056, 0.9759], ["O", 0.3176, 0.4282, 0.452], ["O", 0.4433, 0.8956, 0.4604], ["Ta", 0.9659, 0.6486, 0.5725], ["O", 0.0107, 0.6926, 0.6282], ["O", 0.7023, 0.6621, 0.792], ["O", 0.5014, 0.3955, 0.5836], ["O", 0.5915, 0.4713, 0.7414], ["O", 0.8253, 0.2932, 0.4667], ["O", 0.1879, 0.2335, 0.7469], ["O", 0.5807, 0.7459, 0.9504], ["O", 0.6879, 0.3924, 0.8138], ["O", 0.0992, 0.6613, 0.5383], ["O", 0.6388, 0.6803, 0.6343], ["O", 0.5724, 0.441, 0.662], ["O", 0.3066, 0.9791, 0.7126], ["Zr", 0.887, 0.3715, 0.5153], ["Ta", 0.6572, 0.1424, 0.8985], ["O", 0.4161, 0.4607, 0.8011], ["O", 0.4281, 0.7474, 0.8834], ["O", 0.5601, 0.6118, 0.5683], ["Zr", 0.4109, 0.9021, 0.9167], ["O", 0.2933, 0.0296, 0.9504], ["Ta", 0.3931, 0.3649, 0.9201], ["O", 0.9033, 0.3247, 0.8418], ["O", 0.8831, 0.8559, 0.4493], ["O", 0.3629, 0.4915, 0.5334], ["O", 0.654, 0.757, 0.4709], ["O", 0.2116, 0.2234, 0.4846], ["O", 0.282, 0.4913, 0.7334], ["O", 0.9983, 0.498, 0.9045], ["Ta", 0.5517, 0.4445, 0.5231], ["Ta", 0.1652, 0.1348, 0.9292], ["O", 0.7018, 0.1595, 0.8415], ["O", 0.5181, 0.2569, 0.9012], ["Ta", 0.099, 0.1306, 0.5137], ["O", 0.386, 0.8524, 0.9805], ["O", 0.6841, 0.8886, 0.7496], ["O", 0.4633, 0.9522, 0.7987], ["O", 0.5841, 0.1798, 0.6673], ["Ta", 0.5888, 0.5212, 0.7981], ["O", 0.9112, 0.3677, 0.9737], ["O", 0.3764, 0.7412, 0.7302], ["O", 0.5189, 0.3091, 0.4961], ["O", 0.5466, 0.0039, 0.901], ["O", 0.491, 0.5043, 0.9373], ["O", 0.3275, 0.471, 0.8747], ["O", 0.5279, 0.9088, 0.6841], ["O", 0.0375, 0.0332, 0.474], ["O", 0.2908, 0.21, 0.5972], ["O", 0.8134, 0.7385, 0.5639], ["Ta", 0.6394, 0.0178, 0.6602], ["O", 0.3282, 0.4879, 0.6248], ["O", 0.8557, 0.0912, 0.7749], ["O", 0.4795, 0.6886, 0.8021], ["O", 0.2099, 0.6724, 0.8868], ["O", 0.0191, 0.4616, 0.4831], ["O", 0.1292, 0.6327, 0.9896], ["Ta", 0.5723, 0.3243, 0.7078], ["O", 0.6657, 0.9306, 0.6098], ["Ta", 0.9196, 0.9078, 0.9199], ["Ta", 0.7867, 0.2457, 0.7952], ["O", 0.0572, 0.5876, 0.7476], ["O", 0.2961, 0.9916, 0.8713], ["O", 0.1631, 0.4123, 0.5535], ["O", 0.9996, 0.7429, 0.9414], ["O", 0.2611, 0.2495, 0.9023], ["O", 0.6355, 0.0973, 0.4524], ["O", 0.9279, 0.8323, 0.8672], ["O", 0.1318, 0.622, 0.4458], ["Ta", 0.3622, 0.6187, 0.8488], ["O", 0.193, 0.0153, 0.7856], ["O", 0.0306, 0.9748, 0.7191], ["O", 0.3201, 0.9413, 0.6307], ["O", 0.4219, 0.29, 0.7302], ["O", 0.9331, 0.5855, 0.8244], ["O", 0.1769, 0.7617, 0.6945], ["Ta", 0.3105, 0.3818, 0.5791], ["O", 0.7547, 0.2861, 0.9141], ["O", 0.7341, 0.5304, 0.9479], ["O", 0.4108, 0.6971, 0.6454], ["O", 0.8978, 0.83, 0.7847], ["O", 0.0656, 0.9493, 0.6317], ["O", 0.975, 0.2195, 0.5387], ["Ta", 0.1164, 0.6024, 0.9277], ["Ta", 0.3027, 0.3459, 0.7736], ["Ta", 0.0047, 0.4736, 0.7874], ["O", 0.9017, 0.3584, 0.7634], ["Ta", 0.0313, 0.8208, 0.6674], ["O", 0.156, 0.4081, 0.8035], ["Ta", 0.21, 0.061, 0.6149], ["Ta", 0.5873, 0.8269, 0.7931], ["O", 0.2346, 0.4764, 0.9483], ["Ta", 0.4952, 0.7599, 0.49], ["Ta", 0.6529, 0.7638, 0.5837]]}, "structure_after_r2scan": {"lattice_angstrom": [[10.9, 0.0, 0.0], [0.0, 10.9, 0.0], [0.0, 0.0, 31.958]], "sites_fractional": [["Ga", 0.9673, 0.9732, 0.4232], ["Ga", 0.2569, 0.2795, 0.4312], ["Ga", 0.009, 0.5138, 0.4233], ["Ga", 0.2443, 0.7359, 0.4258], ["Ga", 0.518, 0.0111, 0.4237], ["Ga", 0.7187, 0.2221, 0.4286], ["Ga", 0.4598, 0.4874, 0.4276], ["Ga", 0.7543, 0.7777, 0.4238], ["P", 0.1167, 0.3695, 0.3832], ["P", 0.3691, 0.1326, 0.3889], ["P", 0.1276, 0.8768, 0.386], ["P", 0.3758, 0.6297, 0.3808], ["P", 0.6108, 0.3732, 0.3885], ["P", 0.8675, 0.1244, 0.3835], ["P", 0.6239, 0.8802, 0.378], ["P", 0.8623, 0.6225, 0.3858], ["Ga", 0.9947, 0.2448, 0.3412], ["Ga", 0.2502, 0.0034, 0.3434], ["Ga", 0.9987, 0.7472, 0.3433], ["Ga", 0.2465, 0.4973, 0.3415], ["Ga", 0.4957, 0.2493, 0.3428], ["Ga", 0.7522, 0.0025, 0.3391], ["Ga", 0.5014, 0.751, 0.3393], ["Ga", 0.742, 0.494, 0.3434], ["P", 0.125, 0.125, 0.2984], ["P", 0.375, 0.375, 0.2984], ["P", 0.125, 0.625, 0.2984], ["P", 0.375, 0.875, 0.2984], ["P", 0.625, 0.125, 0.2984], ["P", 0.875, 0.375, 0.2984], ["P", 0.625, 0.625, 0.2984], ["P", 0.875, 0.875, 0.2984], ["Ga", 0.0, 0.0, 0.2558], ["Ga", 0.25, 0.25, 0.2558], ["Ga", 0.0, 0.5, 0.2558], ["Ga", 0.25, 0.75, 0.2558], ["Ga", 0.5, 0.0, 0.2558], ["Ga", 0.75, 0.25, 0.2558], ["Ga", 0.5, 0.5, 0.2558], ["Ga", 0.75, 0.75, 0.2558], ["P", 0.125, 0.375, 0.2132], ["P", 0.375, 0.125, 0.2132], ["P", 0.125, 0.875, 0.2132], ["P", 0.375, 0.625, 0.2132], ["P", 0.625, 0.375, 0.2132], ["P", 0.875, 0.125, 0.2132], ["P", 0.625, 0.875, 0.2132], ["P", 0.875, 0.625, 0.2132], ["Ga", 0.0, 0.25, 0.1705], ["Ga", 0.25, 0.0, 0.1705], ["Ga", 0.0, 0.75, 0.1705], ["Ga", 0.25, 0.5, 0.1705], ["Ga", 0.5, 0.25, 0.1705], ["Ga", 0.75, 0.0, 0.1705], ["Ga", 0.5, 0.75, 0.1705], ["Ga", 0.75, 0.5, 0.1705], ["P", 0.125, 0.125, 0.1279], ["P", 0.375, 0.375, 0.1279], ["P", 0.125, 0.625, 0.1279], ["P", 0.375, 0.875, 0.1279], ["P", 0.625, 0.125, 0.1279], ["P", 0.875, 0.375, 0.1279], ["P", 0.625, 0.625, 0.1279], ["P", 0.875, 0.875, 0.1279], ["Ga", 0.9991, 0.0024, 0.0849], ["Ga", 0.2539, 0.2468, 0.0861], ["Ga", 0.9988, 0.5038, 0.0865], ["Ga", 0.2523, 0.7475, 0.0838], ["Ga", 0.5036, 0.9957, 0.0875], ["Ga", 0.7511, 0.2498, 0.0856], ["Ga", 0.5077, 0.4942, 0.084], ["Ga", 0.7506, 0.7483, 0.0846], ["P", 0.1292, 0.3793, 0.0467], ["P", 0.3857, 0.1209, 0.045], ["P", 0.1233, 0.8794, 0.041], ["P", 0.3862, 0.619, 0.0403], ["P", 0.6359, 0.37, 0.0386], ["P", 0.8744, 0.129, 0.0417], ["P", 0.6277, 0.8791, 0.0423], ["P", 0.873, 0.6206, 0.0403], ["Ga", 0.9979, 0.268, 0.005], ["Ga", 0.2803, 0.9799, 0.0052], ["Ga", 0.0018, 0.7462, 0.001], ["Ga", 0.2401, 0.5071, 0.0031], ["Ga", 0.5201, 0.2269, 0.9998], ["Ga", 0.7377, 0.0168, 0.999], ["Ga", 0.4988, 0.7614, 0.0007], ["Ga", 0.7858, 0.468, 0.9953], ["O", 0.1464, 0.0361, 0.5575], ["O", 0.5259, 0.8386, 0.5396], ["O", 0.1189, 0.1841, 0.9762], ["O", 0.8433, 0.8993, 0.9749], ["O", 0.7938, 0.0355, 0.9069], ["Ta", 0.49, 0.5605, 0.6194], ["O", 0.6768, 0.8665, 0.8368], ["Ta", 0.8392, 0.9482, 0.7416], ["O", 0.7099, 0.4447, 0.5288], ["O", 0.3434, 0.2226, 0.8095], ["Ta", 0.1569, 0.0834, 0.7228], ["O", 0.1486, 0.1448, 0.667], ["O", 0.6322, 0.1266, 0.9675], ["O", 0.5359, 0.5746, 0.8576], ["Ta", 0.358, 0.8399, 0.6777], ["Ta", 0.8214, 0.7383, 0.832], ["Ta", 0.6074, 0.6167, 0.9149], ["O", 0.0594, 0.9867, 0.9213], ["O", 0.3113, 0.7001, 0.4814], ["Ta", 0.315, 0.0558, 0.8188], ["O", 0.2306, 0.6667, 0.7994], ["O", 0.7635, 0.0329, 0.6886], ["O", 0.6678, 0.2572, 0.7452], ["O", 0.7437, 0.6675, 0.8786], ["O", 0.8681, 0.8188, 0.6955], ["O", 0.5161, 0.5675, 0.4768], ["Ta", 0.9094, 0.3454, 0.8989], ["O", 0.9094, 0.5082, 0.5686], ["Ta", 0.21, 0.6492, 0.742], ["O", 0.0119, 0.2159, 0.9017], ["Zr", 0.1902, 0.5475, 0.4979], ["O", 0.3957, 0.3128, 0.973], ["O", 0.3095, 0.4325, 0.4484], ["O", 0.4373, 0.8883, 0.4551], ["Ta", 0.9518, 0.6641, 0.5696], ["O", 0.9948, 0.7069, 0.6256], ["O", 0.6899, 0.6754, 0.7903], ["O", 0.4861, 0.4053, 0.5823], ["O", 0.583, 0.4844, 0.739], ["O", 0.8186, 0.3044, 0.4643], ["O", 0.178, 0.2436, 0.7446], ["O", 0.5582, 0.761, 0.9437], ["O", 0.6775, 0.4045, 0.811], ["O", 0.0817, 0.6756, 0.5338], ["O", 0.6274, 0.6873, 0.6303], ["O", 0.5574, 0.4532, 0.6598], ["O", 0.2889, 0.9857, 0.7117], ["Zr", 0.8781, 0.38, 0.5137], ["Ta", 0.6507, 0.148, 0.8975], ["O", 0.4062, 0.4722, 0.7978], ["O", 0.405, 0.7725, 0.8746], ["O", 0.54, 0.6253, 0.5647], ["Zr", 0.4046, 0.9082, 0.9162], ["O", 0.2954, 0.0407, 0.9502], ["Ta", 0.3841, 0.3695, 0.9174], ["O", 0.8984, 0.3409, 0.8378], ["O", 0.879, 0.8561, 0.4473], ["O", 0.347, 0.4839, 0.5294], ["O", 0.6464, 0.7536, 0.4676], ["O", 0.2054, 0.2281, 0.4846], ["O", 0.2654, 0.4963, 0.7304], ["O", 0.9924, 0.5014, 0.9007], ["Ta", 0.5392, 0.445, 0.5217], ["Ta", 0.1649, 0.133, 0.9242], ["O", 0.6931, 0.1697, 0.8394], ["O", 0.5132, 0.2663, 0.8982], ["Ta", 0.0896, 0.1359, 0.5125], ["O", 0.3731, 0.8548, 0.9787], ["O", 0.6665, 0.9003, 0.7496], ["O", 0.4481, 0.9625, 0.7998], ["O", 0.5713, 0.1926, 0.6647], ["Ta", 0.5785, 0.5343, 0.7957], ["O", 0.9089, 0.3695, 0.9685], ["O", 0.3577, 0.7422, 0.7264], ["O", 0.513, 0.3125, 0.4924], ["O", 0.5347, 0.0145, 0.8966], ["O", 0.4807, 0.5137, 0.934], ["O", 0.3243, 0.4788, 0.8714], ["O", 0.5119, 0.9213, 0.6832], ["O", 0.0302, 0.04, 0.4722], ["O", 0.2671, 0.2211, 0.5956], ["O", 0.7987, 0.7539, 0.5603], ["Ta", 0.6236, 0.0297, 0.6589], ["O", 0.3143, 0.5059, 0.6221], ["O", 0.8427, 0.1017, 0.7721], ["O", 0.465, 0.6983, 0.7974], ["O", 0.1992, 0.6748, 0.8842], ["O", 0.0132, 0.4657, 0.4805], ["O", 0.1313, 0.6352, 0.9868], ["Ta", 0.5611, 0.3371, 0.7059], ["O", 0.6493, 0.9431, 0.6081], ["Ta", 0.9105, 0.9116, 0.9196], ["Ta", 0.7744, 0.2561, 0.7935], ["O", 0.041, 0.5835, 0.7472], ["O", 0.2755, 0.0107, 0.8732], ["O", 0.1447, 0.4324, 0.5547], ["O", 0.9919, 0.7439, 0.9408], ["O", 0.2558, 0.2563, 0.8981], ["O", 0.6324, 0.0976, 0.4504], ["O", 0.9223, 0.8359, 0.8662], ["O", 0.1262, 0.6246, 0.4419], ["Ta", 0.349, 0.6292, 0.8456], ["O", 0.1831, 0.0282, 0.7856], ["O", 0.0142, 0.9824, 0.7182], ["O", 0.3035, 0.9524, 0.6297], ["O", 0.4111, 0.3028, 0.7279], ["O", 0.9191, 0.5964, 0.8213], ["O", 0.1567, 0.767, 0.6926], ["Ta", 0.2917, 0.3931, 0.5785], ["O", 0.7509, 0.2945, 0.91], ["O", 0.723, 0.5449, 0.9493], ["O", 0.3998, 0.7139, 0.6414], ["O", 0.8834, 0.8398, 0.7832], ["O", 0.0451, 0.961, 0.6305], ["O", 0.9654, 0.2287, 0.5361], ["Ta", 0.1088, 0.6047, 0.9257], ["Ta", 0.2911, 0.3555, 0.7721], ["Ta", 0.9886, 0.4712, 0.7888], ["O", 0.8905, 0.362, 0.7597], ["Ta", 0.0127, 0.8309, 0.6664], ["O", 0.1462, 0.4127, 0.8025], ["Ta", 0.1905, 0.0693, 0.6144], ["Ta", 0.5736, 0.8376, 0.7938], ["O", 0.227, 0.4774, 0.945], ["Ta", 0.4893, 0.7588, 0.4879], ["Ta", 0.6398, 0.7794, 0.5812]]}, "definitions": "The barrier for holes is the channel's valence edge less the insulator's, and that for electrons is the insulator's conduction edge less the channel's. By our own rule, the glass's valence edge passes over one filled level for every 20 anions, which in oxides usually puts it 0.2 to 0.7 eV under the highest, and with nitrogen can put it further. Its conduction edge passes over up to as many empty levels that are spread over fewer than ten atoms.", "run_times": ["r²SCAN and HSE06 on the channel's crystal in our DFT code (8 atoms): 15 s on 16 vCPUs (AMD EPYC).", "melt, quench and vibrations of the glass with PET-MAD, 6 runs (100 atoms): 765 to 1,054 s each on 4 vCPUs (Intel Xeon).", "r²SCAN relaxation of the glass in our DFT code, 6 runs (100 atoms): 142 to 385 s each on 16 vCPUs (AMD EPYC, Intel Xeon).", "levels of the glass in our DFT code, once with HSE06 and twice with dielectric-dependent PBE0, 6 runs (100 atoms): 244 to 753 s each on 16 vCPUs (AMD EPYC, Intel Xeon).", "melt and quench of the insulator on the channel with PET-MAD, 10 runs (214 atoms): 816 to 1,119 s each on 16 vCPUs (AMD EPYC, Intel Xeon).", "r²SCAN relaxation of the stack in our DFT code, 10 runs (214 atoms): 151 to 403 s each on 16 vCPUs (AMD EPYC, Intel Xeon)."]}